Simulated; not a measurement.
{"step": "ZrI4* + SiCl3* → ZrI3* + SiCl3I*", "face": "ZrSi₂(021)", "about": "Part of a network of reactions for the thermal atomic layer deposition of ZrSi2 on itself. The slab was cut from the crystal at rev-vdW-DF2's lattice (a = 3.698, b = 14.789, c = 3.674 Å), and is 8.9 Å thick, with its lowest 56% of atoms held and Si outermost. In rev-vdW-DF2 it had the lowest surface energy, by only 2.8%, of 36 endings of 9 low-index faces that aren't polar, each in its smallest cell, at chemical potentials midway between those of the film's equilibria with its two neighbouring solids. In rev-vdW-DF2's tests of this slab with Cl, CO and an adatom, a finer k-mesh than the energies' moved an energy of adsorption by up to 0.02 eV (1.3%), a wider cell (where the site was the same) by 0.03 eV (2.3%), and more held layers by 0.10 eV (7.1%), where the percentages are of those energies' mean size. By rev-vdW-DF2's static energies this ending would take up more Si even at the film's Si-poor limit, so a lone fragment here binds to a face that would probably be partly covered.", "method": "Plane-wave PAW DFT in our DFT code. rev-vdW-DF2 made the structures and vibrations, from starts that learned potentials proposed, and r²SCAN+rVV10, optB88-vdW and RPBE are single points on those structures. optB88-vdW is close kin to rev-vdW-DF2, so their agreement shows little, and RPBE has no dispersion, so it binds large fragments too weakly. A star marks what is adsorbed. Each fragment is alone in its cell on a clean face, where a film that grows is crowded and rough. Energies are electronic, with no zero-point energy unless they say so. The slab is Zr30Si60, with its lowest 50 atoms held, in a cell of 1.53 nm² by 27.5 Å, with a dipole correction. Its k-mesh is 2×2 shifted for structures and 2×2 shifted for energies, which are extrapolated from a Gaussian smearing of 0.2 eV. Each energy had a search for lower electronic states. rev-vdW-DF2's also tested for a magnet, and the other methods have spin only where it found one. Wavenumbers are with the slab held still, so by the reduced mass the stretch of a bond to one of its atoms is too low, by up to about half where that atom is much the lighter. Reactants and products are each at their lowest found, and apart, from runs that aren't among those timed here. For a metal complex that any cycle doses, a whole silane, H2, O2, O3 and N2O, that is only among the forms in which it lands from the gas. Atoms count as bonded within 1.22 times the sum of their covalent radii plus 0.1 Å, and hollows of different stacking aren't told apart.", "search": "The learned potential PET-MAD began 36 scans and 80 guesses with the bonds half made, and refined the lowest, which it also tried at 24 other places. Another learned potential climbed from 32 copies of the lowest tops. DFT tried 1 of the lowest paths, and a lower one may exist. Moves between sites and conformers are taken to be faster than the step. One calculator jumped between all these structures, which is the likely cause of any warning on its trajectory's energy.", "known_errors": ["Against 15 barriers of small molecules on Ru, Rh, Ir and NiAl, derived from measurements (three are those of functionals that match molecular beams, one of them RPBE), the mean absolute error was 0.41 eV (46% of the mean size) in rev-vdW-DF2, 0.50 (55%) in r²SCAN+rVV10, 0.35 (39%) in optB88-vdW and 0.16 (18%) in RPBE. On average rev-vdW-DF2 put the 7 from the gas 0.56 eV (77%) too low, the 5 splittings on the surface 0.29 eV (31%) too low and the 3 recombinations 0.28 eV (22%) too high. In rev-vdW-DF2, 29 differences between them of over 0.2 eV (0.87 on average) were 58% off, and 86% had the right sign. So rev-vdW-DF2 missed our pass mark (0.2 eV and 25%, with differences under 50% off and 85% right in sign). RPBE met it. Trends between faces are barely tested. No measured case had a halogen, a precursor or a large ligand, or was on Mo or a silicide.", "In all 26 whole reactions that were checked against tabulated enthalpies (of metal halides, carbonyls and RuO₄), all four methods put the way from the gaseous precursor to the film too far uphill, by a mean 1.6 to 1.9 eV a molecule (47% to 57% of the mean size). Their spread doesn't show this error, and how it's shared among the steps is unknown.", "A random 162 steps were searched again on PET-MAD alone, about three times as hard and from another seed. In rev-vdW-DF2 its top was over 0.1 eV lower (about 14% of a typical barrier) in 24, and that much higher in 11. Only 10 of the lower ones were converged saddles that lead to the products, and those were at most 0.5 eV lower.", "As a test of the program alone, VASP made r²SCAN+rVV10 single points on the same structures for 1099 steps of smaller fragments without spin. Its barriers differed from our DFT code's by a mean 0.004 eV (0.6% of their mean size), and by at most 0.03."], "outcome": "On the lowest proposed path DFT couldn't converge this step's saddle, so the barrier is only an estimate, which may be too high or too low. The top is no stationary point: DFT relaxed it with its reacting coordinates held where PET-MAD's path was highest, and with springs on any other bond within the adsorbate that was about to part. Its distances from the slab were held too, as a first relaxation slid away from that point or was otherwise unsound. ", "reaction_energy_eV": {"rev-vdW-DF2": 0.85, "r²SCAN+rVV10": 1.08, "optB88-vdW": 0.94, "RPBE": 0.7, "range": "0.38 eV, 43% of their mean size (0.23 eV without RPBE)", "signs": "agree"}, "in_rev-vdW-DF2": {"apart": {"ZrI4*": "Zr to 2 Si and 2 Zr; I to 1 Si and 1 Zr; I to 1 Zr", "SiCl3*": "Si to 1 Si; Cl to 1 Zr", "ZrI3*": "Zr to 3 Si and 3 Zr; I to 1 Zr (×3)", "SiCl3I*": "I to 1 Si and 1 Zr"}, "at_the_top": {"bonds_to_the_slab_Å": {"Zr1–Si(s)": [2.6], "I2–Zr(s)": [3.18], "I5–Si(s)": [2.73], "I5–Zr(s)": [3.12], "Si7–Si(s)": [2.34], "Cl9–Zr(s)": [2.84]}, "own_bonds_Å": {"Zr1–I2": 3.14, "Zr1–I3": 2.73, "Zr1–I4": 2.75, "Zr1–I5": 2.97, "Cl6–Si7": 2.08, "Si7–Cl8": 2.06, "Si7–Cl9": 2.28}, "bader_charge_e": -0.82, "bader_charges_e": {"Zr1": 1.66, "I2": -0.46, "I3": -0.48, "I4": -0.5, "I5": -0.46, "Cl6": -0.74, "Si7": 1.58, "Cl8": -0.72, "Cl9": -0.69}, "work_function_eV": {"clean": 4.93, "with_it": 4.78}, "d_band_centre_of_the_bonded_atoms_when_clean_eV": 1.3, "largest_move_of_a_slab_atom_Å": 0.46, "structure_Å": "Zr1 0.00 0.00 1.88; I2 1.22 -2.90 1.86; I3 2.18 1.07 3.13; I4 -2.17 -1.07 3.19; I5 -1.37 2.62 1.66; Cl6 4.84 -1.64 2.25; Si7 4.46 -3.56 1.55; Cl8 3.95 -4.79 3.12; Cl9 6.61 -4.28 1.42; Si(s) 0.52 -0.76 -0.55; Zr(s) 0.62 -3.57 -1.19; Zr(s) -0.36 3.66 -1.10; Si(s) -2.25 1.55 -0.68; Si(s) 3.42 -3.42 -0.54; Zr(s) 7.87 -3.71 -1.06"}}, "notes": ["SiCl3I* is taken as it lands from the gas, with no full bond from its Si to the slab. A form with one may be much lower, and may be the one in which it lands on another face.", "Whatever has over nine atoms other than H, or touched its own image, is in a wider cell than the rest. Each energy is taken against its own cell's clean slab.", "In r²SCAN+rVV10 the top lies below the reactants or the products, so the barrier is only the rise to the higher of those."], "run_times": ["a search for a fragment's poses with the learned potential PET-MAD (95 atoms): 814 s on 16 vCPUs (AMD EPYC).", "a search for a step's saddles with the learned potential PET-MAD (99 atoms): 5,449 s on 16 vCPUs (Intel Xeon).", "rev-vdW-DF2 search for a saddle and its ends in our DFT code, with the learned potential PET-MAD choosing the steps, 2 runs (99 atoms): 1,297 to 1,675 s each on 16 vCPUs (Intel Xeon).", "rev-vdW-DF2 relaxation of a slab in our DFT code (90 atoms): 52 s on 16 vCPUs (AMD EPYC).", "rev-vdW-DF2 single point on a slab in our DFT code, with a search for lower electronic states, 3 runs (90 to 99 atoms): 38 to 269 s each on 16 vCPUs (AMD EPYC, Intel Xeon).", "r²SCAN+rVV10 single point on a slab in our DFT code, with a search for lower electronic states, 2 runs (90 to 99 atoms): 129 to 183 s each on 16 vCPUs (AMD EPYC, Intel Xeon).", "optB88-vdW single point on a slab in our DFT code, with a search for lower electronic states, 2 runs (90 to 99 atoms): 42 to 45 s each on 16 vCPUs (Intel Xeon).", "RPBE single point on a slab in our DFT code, with a search for lower electronic states, 2 runs (90 to 99 atoms): 29 to 39 s each on 16 vCPUs (AMD EPYC).", "searches for saddles and their ends with a learned potential, and not DFT (99 atoms): 36 s on one shared H100.", "rev-vdW-DF2 relaxation of a held top in our DFT code, with the learned potential PET-MAD choosing the steps (99 atoms): 254 s on 16 vCPUs (Intel Xeon).", "rev-vdW-DF2 force constants of an adsorbate by finite differences in our DFT code, 2 runs (99 atoms): 444 to 794 s each on 16 vCPUs (AMD EPYC, Intel Xeon)."]}